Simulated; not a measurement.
{"formula": "Y4Ni2SnGe4", "space_group": "C2/m", "property": "relaxed structure and formation energy", "method": {"name": "r²SCAN", "program": "our DFT code", "known_error": "On alloys and other crystals with few anions or none in our tests, it missed measured formation enthalpies by 0.05 eV per atom and volumes by 1.5% on average. Its competing phases and elements may have used any of our builds. Put on one zero, their energies agreed within 0.13 meV per atom in nine of ten, but about one magnetic run in fifty ended in another state."}, "notes": ["A learned potential took the relaxation's first steps, and DFT finished it. No distortion of lower symmetry was looked for, except any that an order of spins or orbitals brings, so the crystal may be unstable against one.", "The values with spin–orbit coupling rest on a further run, with no atom moved. All the others leave it out.", "The hull is built from a list of measured and predicted phases of these elements, in the same method. Most of those were relaxed by a learned potential and then loosely by DFT, which in a few left the potential's cell as it was.", "In our tests the cohesive energies of 22 transition metals missed by 0.4 eV per atom on average, and a compound carries its elements' errors in proportion.", "The states at the Fermi level are averaged over about 0.1 eV.", "A label such as Y1 counts that element's sites, in the structure's order.", "Our list of phases has no other structure of this formula, so none was compared.", "r²SCAN puts grey tin, the reference for Sn, about 0.1 eV per atom too far below white tin, the metal (against the real difference in Mehl et al., arXiv:2010.07168). So a metal's formation energy can be about 0.1 eV too high for each Sn atom, as our fit to measured intermetallics also finds, with a wide scatter. That changes its energy above the hull only where elemental Sn is a competing phase."], "structure": {"cell": {"a": 15.47, "b": 4.246, "c": 7.054, "beta": 108.85}, "sites": [["Y", "4i", 0.3457, 0, 0.0611], ["Y", "4i", 0.4092, 0, 0.6138], ["Ni", "4i", 0.2167, 0, 0.6422], ["Sn", "2a", 0, 0, 0], ["Ge", "4i", 0.0665, 0, 0.658], ["Ge", "4i", 0.2083, 0, 0.2781]], "relaxed_in": "r²SCAN", "before_relaxation": {"source": "a calculated one, made by putting other elements into a structure from the Materials Project or the Crystallography Open Database and relaxing it with the learned potential PET-OMat", "space_group": "C2/m", "cell": {"a": 15.547, "b": 4.248, "c": 7.077, "beta": 108.68}, "sites": [["Y", "4i", 0.3464, 0, 0.0604], ["Y", "4i", 0.4099, 0, 0.6132], ["Ni", "4i", 0.2171, 0, 0.6354], ["Sn", "2a", 0, 0, 0], ["Ge", "4i", 0.067, 0, 0.6581], ["Ge", "4i", 0.207, 0, 0.2724]]}}, "values": {"formation_energy_eV_per_atom": -0.84, "energy_above_hull_meV_per_atom": 0, "cohesive_energy_eV_per_atom": 4.89, "band_gap_eV": 0.0, "states_at_fermi_level_per_eV_per_atom": 0.41, "unenhanced_sommerfeld_coefficient_mJ_per_K2_per_mol_of_atoms": 0.98, "density_g_per_cm3": 6.68, "volume_Å3_per_atom": 19.93, "magnetic_order": "none", "formation_energy_with_spin_orbit_eV_per_atom": -0.841, "band_gap_with_spin_orbit_eV": 0.0, "states_at_fermi_level_with_spin_orbit_per_eV_per_atom": 0.41, "dimensions_of_bonding": 3, "is_polar": false, "nearest_neighbours_Å": {"Ni–Ge": 2.36, "Sn–Ge": 2.91, "Y–Ge": 2.92}, "neighbours": {"Y1": "5 Ge (2 at 2.92, 1 at 2.99 and 2 at 3.10 Å), 3 Ni (1 at 2.98 and 2 at 3.34 Å), 2 Sn at 3.32 Å and 5 Y at 3.52 to 3.74 Å", "Y2": "7 Ge at 2.96 to 3.24 Å, 3 Ni at 3.05 Å, 2 Sn at 3.38 Å and 4 Y at 3.60 to 3.74 Å", "Ni": "4 Ge (1 at 2.36, 2 at 2.40 and 1 at 2.53 Å), 6 Y (1 at 2.98, 3 at 3.05 and 2 at 3.34 Å) and 2 Ni at 3.31 Å", "Sn": "4 Ge (2 at 2.91 and 2 at 3.19 Å) and 8 Y (4 at 3.32 and 4 at 3.38 Å)", "Ge1": "1 Ni at 2.36 Å, 1 Ge at 2.50 Å (Ni–Ge–Ge 120°), 1 Sn at 2.91 Å and 6 Y (2 at 2.92, 2 at 2.96 and 2 at 3.17 Å)", "Ge2": "3 Ni (2 at 2.40 and 1 at 2.53 Å), 6 Y at 2.99 to 3.24 Å and 1 Sn at 3.19 Å"}, "lowest_mixture_of_other_formulas": [{"formula": "YNi2Ge2", "space_group": "I4/mmm", "share_of_atoms": 0.455, "formation_energy_eV_per_atom": -0.717, "structure_is_from": "the Materials Project"}, {"formula": "YGe", "space_group": "Cmcm", "share_of_atoms": 0.364, "formation_energy_eV_per_atom": -0.977, "structure_is_from": "the Materials Project"}, {"formula": "YSn", "space_group": "Cmcm", "share_of_atoms": 0.182, "formation_energy_eV_per_atom": -0.853, "structure_is_by_analogy": true}], "energy_above_that_mixture_meV_per_atom": -4}, "repeats": [{"of": "relaxation and ground state", "report": ["VASP relaxed Y₄Ni₂SnGe₄ again in r²SCAN, from our DFT code's structure but with its own starting spins, with VASP's own PAW files and energies of the elements. Our DFT code's values are in brackets.", "It has space group C2/m, with a = 15.465 Å (15.470 Å), b = 4.246 Å (4.246 Å), c = 7.057 Å (7.054 Å), β = 108.85° (108.85°), and no atom shifted by more than 0.019 Å within the cell.", "Formation energy: −0.843 eV per atom (−0.840).", "Volume: 19.93 Å³ per atom (19.93).", "Gap: 0.00 eV (0.00)."], "run_times": {"this_calculation": ["The learned potential PET-OMat, finite-difference Hessian to precondition DFT's relaxation, 2 runs (11 atoms): 8 to 12 s each on 4 vCPUs (AMD EPYC)."]}}], "notes_on_the_results": {"notes": ["The formation energy is relative to hcp Y (ferromagnetic in r²SCAN, unlike the real metal; the moments lower that metal by about 40 meV per Y atom), ferromagnetic fcc Ni, grey Sn and diamond Ge.", "No lower state came from starting with parallel or opposed spins."]}, "run_times": {"relaxation_and_ground_state": ["The learned potential PET-OMat, first guess at the structure, which DFT may not use (11 atoms): 9 s on 4 vCPUs (AMD EPYC).", "Our DFT code, r²SCAN single point, 3 runs (11 atoms): from 15 s (160 k-points, light settings) to 22 s (48 k-points, spin-polarised) on 4 vCPUs (AMD EPYC), summing to 54 s.", "Our DFT code, r²SCAN single point, 9 runs: from 9 s (11 atoms, 160 k-points, spin-polarised, light settings) to 34 s (22 atoms, 98 k-points, spin-polarised, light settings) on 16 vCPUs (AMD EPYC), summing to 2.9 min.", "Our DFT code, r²SCAN relaxation (11 atoms, 200 k-points, 6 steps): 13 s on 16 vCPUs (AMD EPYC).", "Our DFT code, r²SCAN single point with band energies (11 atoms, 225 k-points, bands at 282 k-points): 17 s on 16 vCPUs (AMD EPYC).", "Our DFT code, r²SCAN single point with density of states (11 atoms, 80 k-points, 640-point k-mesh for the density of states): 13 s on 16 vCPUs (AMD EPYC).", "Our DFT code, r²SCAN+SOC single point with density of states (11 atoms, 80 k-points, 640-point k-mesh for the density of states): 38 s on 16 vCPUs (AMD EPYC).", "Together these used 72 vCPU-minutes."]}}